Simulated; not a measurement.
{"formula": "BaCaCrF7", "space_group": "P2/c", "property": "surface energy and band edges", "of": {"face": "(1 1 1)", "termination": "F (out of 3 F), with 4 F at 0.86 Å, 2 F (out of 3 F) at 1.32 Å and CrF at 1.64 Å beneath it as cut"}, "method": {"name": "r²SCAN+U (U = 1 eV on Cr) on a slab, with HSE06 for the band edges that are marked so", "program": "dft", "known_error": "Magnets with a gap are untested, and on ten faces of other crystals ionisation energies were on average 0.8 eV too low in r²SCAN and 0.4 eV off in HSE06, and up to 1.7 and 1.1 too low. No slab in those tests had a U."}, "notes": ["The slab was started in the crystal's magnetic order, and no other was tried at the face.", "The band edges are the crystal's own, and leave out the face's states in the gap.", "The moments are sizes, for each element's outermost atoms, however deep those lie. Each is within a sphere whose radius is about 0.4 of its atom's shortest bond, so a change in that bond at the face changes the value by that alone.", "The cut isn't flat, but goes round some atoms.", "The cut breaks 9.0 Ba–F (2.66 to 3.09 Å) and 7.7 Ca–F (2.24 to 2.43 Å) bonds per nm², for the two new faces together.", "With a U, the d or f electrons at a face may have several states, and no other was sought.", "The slab is bare and stoichiometric. A learned potential (PET-OMat) chose its cut and starting positions, from which r²SCAN+U relaxed it, with its middle held. A reconstruction may have been missed.", "The remaining notes are on the crystal's structure and ground state.", "In our tests on five chlorides and bromides, the gap in r²SCAN with a U was up to 1.5 eV too narrow. We have tested no fluoride, whose gap may be several eV too narrow.", "r²SCAN+U can choose the wrong magnetic order, or give one to a crystal that really has none."], "caution": "Some of these results are doubtful; see the notes after them.", "values": {"surface_energy_J_per_m2": 0.54, "ionisation_energy_eV": 7.4, "electron_affinity_eV": 3.22, "ionisation_energy_hse06_eV": 8.58, "electron_affinity_hse06_eV": 2.64, "gap_at_face_eV": 2.45, "filled_surface_states_above_valence_top_eV": 1.62, "empty_surface_states_below_conduction_bottom_eV": 0.11, "tensile_surface_stress_averaged_over_directions_N_per_m": 0.4, "outer_atoms_move_out_from_slab_middle_A": {"F": -0.12}, "moment_within_spheres_of_topmost_atoms_μB": {"Cr": 2.29}, "their_moment_within_spheres_in_the_crystal_μB": {"Cr": 2.36}}, "structure": {"cell": {"a": 5.409, "b": 5.429, "c": 19.609, "beta": 103.84}, "sites": [["Ba", "4g", 0.1825, 0.2413, 0.4316], ["Ca", "2e", 0, 0.6746, 0.25], ["Ca", "2f", 0.5, 0.2062, 0.25], ["Cr", "4g", 0.3159, 0.2238, 0.6195], ["F", "4g", 0.0055, 0.2845, 0.9436], ["F", "4g", 0.1487, 0.0235, 0.6774], ["F", "4g", 0.2352, 0.3699, 0.3093], ["F", "4g", 0.2502, 0.4973, 0.675], ["F", "4g", 0.3417, 0.0563, 0.0632], ["F", "4g", 0.3733, 0.1307, 0.8155], ["F", "4g", 0.4683, 0.4091, 0.5605]], "relaxed_in": "r²SCAN+U (U = 1 eV on Cr)", "starting_structure": "a calculated one from the Materials Project", "slab": {"atoms": 200, "thickness_A": 17.9, "surface_cell": {"a": 7.66, "b": 20.35, "gamma": 91.5}}}, "ground_state": {"method": "r²SCAN+U", "program": "dft", "energy_above_hull_meV_per_atom": 2, "magnetic_order": "ferromagnetic", "kind_of_order_is_decided_in_this_method": false}, "notes_on_the_results": {"notes": ["The gap at the face isn't converged with thickness: a thinner slab's is at most 2.06 eV.", "Another cut of this face gives 0.49 J/m².", "The remaining notes are on the crystal's structure and ground state.", "The magnetic order is undecided, since the lowest states are too close to rank with confidence.", "The gap depends on the order: in r²SCAN+U and on the same k-points, another state, with opposed spins and no net moment, has a gap that is 0.07 eV wider."]}, "run_times": {"this_property": ["The learned potential PET-OMat, first guess at the structure, which DFT may not use (40 atoms): 14 s on 4 vCPUs (AMD EPYC).", "The learned potential PET-OMat, screening and relaxations of candidate slabs, 5 runs: from 17 s (at most 96 atoms) to 21 min (at most 200 atoms, 8 faces) on 16 vCPUs (AMD EPYC), summing to 36 min.", "r²SCAN+U relaxation in a fixed cell, 8 runs (spin-polarised, cell with vacuum): from 32 s (40 atoms, 9 k-points, 5 steps) to 5.5 min (200 atoms, 3 k-points, 6 steps) on 16 vCPUs (AMD EPYC), summing to 22 min.", "r²SCAN+U single point, 15 runs (spin-polarised): from 20 s (40 atoms, 21 k-points) to 3.5 min (200 atoms, 3 k-points, cell with vacuum) on 16 vCPUs (AMD EPYC), summing to 22 min.", "r²SCAN+U single point with band energies, 6 runs (spin-polarised): from 15 s (40 atoms, 12 k-points, bands at 1 k-point) to 14 min (200 atoms, 3 k-points, bands at 11 k-points, cell with vacuum) on 16 vCPUs, summing to 36 min.", "HSE06 single point with band energies (40 atoms, 12 k-points, bands at 3 k-points, spin-polarised): 53 s on 32 vCPUs (AMD EPYC).", "HSE06 single point, 4 runs (spin-polarised, cell with vacuum): from 1.8 min (40 atoms, 9 k-points) to 10 min (120 atoms, 2 k-points) on 16 vCPUs (AMD EPYC), summing to 27 min.", "Together these used 39 vCPU-hours.", "These runs were for 4 cuts of its faces together."]}}